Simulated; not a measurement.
{"formula": "CaCu3Ga2Ta2O12", "space_group": "Pn-3", "property": "phonon spectrum", "method": {"name": "harmonic phonons by finite displacements in r²SCAN", "program": "The DFT code for the forces and phonopy 4.13 for the interpolation, with our own scripts for the force constants and sums", "known_error": "In our tests of r²SCAN on magnetic insulators, mostly with a U, the highest optical frequency at Γ, without any longitudinal shift, was typically 1% from the measured one and at worst 35% (17 crystals), and the entropy, which lacks the spins' part, up to 22% too low (4)."}, "notes": ["The force constants are from frozen waves at 4 distinct wavevectors, on a superlattice that is at least 14 Å across.", "The LO–TO splitting is from Born charges and ε∞ found by perturbation theory with PBEsol+U, on the crystal as relaxed in PBEsol+U, with a U of 7 eV on Cu, so the longitudinal modes and the highest frequency are less sure than the rest.", "The sums over the modes are given whether or not the crystal survives to each temperature, and leave out anharmonicity, thermal expansion and the spins' part.", "An instability between the calculated wavevectors could be missed, as could a weak one to a uniform strain.", "The Debye temperature is that of a Debye spectrum with the same mean frequency, and can lie far from the usual one, which rests on the sound waves.", "The dispersion's lines are in the reciprocal axes of the conventional cell, and run from Γ up to the wave that doubles the primitive cell. A point with * is interpolated, which is least sure for the lowest branches, and can make a real mode imaginary. At ζ = 0 the longitudinal modes have their shift for that direction. Only the lowest and the highest modes are listed, and … stands for the rest.", "The values leave out spin–orbit coupling.", "The remaining notes are on the crystal's structure and ground state.", "r²SCAN can choose the wrong magnetic order, or give one to a crystal that really has none."], "caution": "The crystal's structure or ground state is in some doubt; see the notes after the results.", "structure": {"origin_choice": 2, "cell": {"a": 7.458}, "sites": [["Ca", "2a", 0.25, 0.25, 0.25], ["Cu", "6d", 0.25, 0.75, 0.75], ["Ga", "4b", 0, 0, 0], ["Ta", "4c", 0.5, 0.5, 0.5], ["O", "24h", 0.0539, 0.5731, 0.7496]], "relaxed_in": "r²SCAN", "starting_structure": "a calculated one from the Open Quantum Materials Database"}, "values": {"has_imaginary_modes": false, "highest_frequency_cm-1": 794, "optical_frequencies_at_gamma_cm-1": [88, 88, 88, 103, 103, 103, 120, 120, 136, 136, 136, 137, 137, 137, 145, 148, 148, 148, 167, 167, 167, 179, 179, 179, 190, 190, 190, 190, 190, 190, 216, 216, 216, 220, 220, 220, 244, 245, 245, 253, 253, 253, 255, 255, 255, 272, 272, 272, 274, 274, 274, 287, 287, 287, 292, 292, 308, 308, 308, 350, 350, 350, 355, 355, 355, 356, 356, 356, 361, 361, 394, 394, 394, 445, 446, 462, 462, 462, 466, 466, 466, 472, 472, 472, 499, 507, 510, 510, 510, 514, 514, 522, 522, 553, 553, 553, 568, 568, 568, 577, 577, 577, 587, 600, 600, 600, 609, 609, 620, 620, 713, 713, 713, 771, 771, 771, 794], "frequencies_at_zone_boundary_cm-1": {"X": [73, 73, 74, 74, 106, 106, 110, 110, 116, 116, 136, 136, 142, 142, 143, 143, 151, 151, 156, 156, 158, 158, 163, 163, 172, 172, 175, 175, 184, 184, 190, 190, 194, 194, 213, 213, 224, 224, 229, 229, 247, 247, 251, 251, 254, 254, 266, 266, 267, 267, 271, 271, 279, 279, 291, 291, 301, 301, 312, 312, 313, 313, 335, 335, 340, 340, 347, 347, 376, 376, 384, 384, 396, 396, 417, 417, 432, 432, 440, 440, 460, 460, 465, 465, 466, 466, 498, 498, 502, 502, 514, 514, 516, 516, 526, 526, 539, 539, 560, 560, 578, 578, 588, 588, 600, 600, 602, 602, 608, 608, 613, 613, 713, 713, 716, 716, 772, 772, 785, 785], "M": [94, 94, 95, 95, 101, 101, 105, 105, 121, 121, 122, 122, 145, 145, 146, 146, 156, 156, 158, 158, 161, 161, 170, 170, 179, 179, 187, 187, 189, 189, 195, 195, 205, 205, 205, 205, 223, 223, 232, 232, 239, 239, 245, 245, 249, 249, 250, 250, 260, 260, 270, 270, 282, 282, 298, 298, 305, 305, 315, 315, 319, 319, 327, 327, 332, 332, 351, 351, 378, 378, 391, 391, 414, 414, 415, 415, 423, 423, 435, 435, 436, 436, 459, 459, 476, 476, 486, 486, 491, 491, 500, 500, 518, 518, 524, 524, 553, 553, 553, 553, 573, 573, 592, 592, 594, 594, 602, 602, 622, 622, 624, 624, 712, 712, 721, 721, 778, 778, 783, 783], "R": [102, 102, 109, 109, 109, 112, 112, 112, 129, 129, 129, 140, 140, 141, 141, 141, 152, 152, 152, 153, 157, 157, 157, 179, 179, 179, 183, 194, 194, 194, 210, 210, 210, 213, 213, 213, 215, 220, 220, 232, 232, 232, 250, 250, 250, 253, 253, 256, 264, 264, 264, 280, 280, 280, 283, 283, 283, 298, 298, 305, 305, 305, 320, 320, 354, 354, 354, 379, 379, 379, 394, 394, 394, 416, 416, 416, 424, 424, 424, 424, 428, 438, 438, 461, 461, 461, 476, 481, 481, 481, 500, 519, 519, 526, 526, 526, 539, 539, 554, 554, 554, 579, 579, 579, 608, 608, 608, 614, 614, 638, 638, 638, 702, 721, 721, 721, 774, 786, 786, 786]}, "dispersion_cm-1": {"(ζ, 0, 0)": {"ζ = 0": [0, 0, 0, 88, 88, 90, 103, 103, 103, 120, 120, 136, 136, 136, 137, 137, 145, 145, 148, 148, 148, 167, 167, 174, 179, 179, 179, 189, 189, 189, 190, 190, "…", 620, 620, 708, 713, 713, 713, 771, 771, 771, 794], "ζ = 1/4*": [41, 41, 78, 88, 91, 97, 102, 105, 107, 118, 126, 137, 137, 140, 141, "…", 714, 771, 771, 775, 792], "ζ = 1/2": [73, 73, 74, 74, 106, 106, 110, 110, 116, 116, 136, 136, 142, 142, 143, 143, 151, 151, 156, 156, 158, 158, 163, 163, 172, 172, 175, 175, 184, 184, "…", 613, 613, 713, 713, 716, 716, 772, 772, 785, 785]}, "(ζ, ζ, 0)": {"ζ = 0": [0, 0, 0, 88, 88, 90, 103, 103, 103, 120, 120, 136, 136, 136, 137, 137, 145, 145, 148, 148, 148, 167, 167, 174, 179, 179, 179, 189, 189, 189, 190, 190, "…", 620, 620, 708, 713, 713, 713, 771, 771, 771, 794], "ζ = 1/4*": [57, 58, 93, 95, 98, 103, 104, 106, 110, 118, 127, 135, 140, 142, 145, "…", 717, 773, 774, 777, 790], "ζ = 1/2": [94, 94, 95, 95, 101, 101, 105, 105, 121, 121, 122, 122, 145, 145, 146, 146, 156, 156, 158, 158, 161, 161, 170, 170, 179, 179, 187, 187, 189, 189, "…", 624, 624, 712, 712, 721, 721, 778, 778, 783, 783]}, "(ζ, ζ, ζ)": {"ζ = 0": [0, 0, 0, 88, 88, 90, 103, 103, 103, 120, 120, 136, 136, 136, 137, 137, 145, 145, 148, 148, 148, 167, 167, 174, 179, 179, 179, 189, 189, 189, 190, 190, "…", 620, 620, 708, 713, 713, 713, 771, 771, 771, 794], "ζ = 1/4*": [70, 70, 100, 100, 100, 105, 105, 110, 118, 125, 125, 138, 141, 141, 143, 147, 147, 152, 154, 154, 160, 162, "…", 716, 718, 718, 774, 778, 778, 788], "ζ = 1/2": [102, 102, 109, 109, 109, 112, 112, 112, 129, 129, 129, 140, 140, 141, 141, 141, 152, 152, 152, 153, 157, 157, 157, 179, 179, 179, 183, 194, 194, 194, 210, 210, 210, 213, 213, 213, 215, "…", 638, 638, 638, 702, 721, 721, 721, 774, 786, 786, 786]}}, "density_of_states": {"bin_width_cm-1": 40, "percent_of_modes": [0, 1, 7, 9, 10, 6, 11, 7, 5, 5, 5, 6, 6, 5, 6, 5, 0, 3, 0, 3]}, "mean_frequency_cm-1": 354, "mean_frequency_by_element_cm-1": {"Ca": 185, "Cu": 211, "Ga": 231, "Ta": 174, "O": 455}, "debye_temperature_of_the_mean_frequency_K": 680, "widest_gap_cm-1": 64, "branch_groups": [{"branches": 112, "range_cm-1": [0, 638], "kinetic_energy_percent": {"O": 57, "Cu": 16, "Ga": 11, "Ta": 11}}, {"branches": 4, "range_cm-1": [702, 723], "kinetic_energy_percent": {"O": 95}}, {"branches": 4, "range_cm-1": [771, 794], "kinetic_energy_percent": {"O": 99}}], "zero_point_energy_meV_per_atom": 65.9, "vibrational_free_energy_meV_per_atom": {"50 K": 66, "100 K": 65, "200 K": 56, "298 K": 40, "600 K": -44, "1000 K": -212}, "vibrational_entropy_J_per_K_mol_atoms": {"50 K": 0.9, "100 K": 4.1, "200 K": 12.0, "298 K": 18.9, "600 K": 33.9, "1000 K": 46.1}, "isochoric_heat_capacity_J_per_K_mol_atoms": {"50 K": 2.4, "100 K": 7.6, "200 K": 15.2, "298 K": 19.2, "600 K": 23.2, "1000 K": 24.3}, "isochoric_specific_heat_at_298_K_J_per_g_K": 0.416, "mean_on_site_force_constant_N_per_m": {"Ca": 93, "Cu": 205, "Ga": 249, "Ta": 457, "O": 221}, "rms_displacement_along_one_axis_at_298_K_Å": {"Ca": 0.088, "Cu": 0.067, "Ga": 0.059, "Ta": 0.053, "O": 0.071}, "rms_displacement_along_one_axis_at_0_K_Å": {"Ca": 0.051, "Cu": 0.039, "Ga": 0.035, "Ta": 0.026, "O": 0.053}}, "ground_state": {"method": "r²SCAN", "program": "dft", "energy_above_hull_meV_per_atom": 47, "magnetic_order": "antiferromagnetic"}, "notes_on_the_results": {"notes": ["The optical frequencies at Γ are without the shift of the longitudinal modes, which takes none above the highest.", "The zone's boundary is listed only where a wave doubles the cell. The softest mode there has 53% of its kinetic energy on Ta, 15% on Cu, 15% on O and 15% on Ga, and moves the atoms mostly across the wavevector. Ta moves furthest.", "The forces are those of its calculated antiferromagnetic order at 0 K.", "The remaining notes are on the crystal's structure and ground state.", "Without a U, the gap in r²SCAN of a compound with moments on an open d shell can be several times too narrow."]}, "run_times": {"this_property": ["r²SCAN single point, 52 runs (spin-polarised): from 52 s (40 atoms, 128 k-points) to 9.8 min (80 atoms, 64 k-points) on 16 vCPUs, summing to 4.5 h.", "PBEsol+U single point, 2 runs (40 atoms, 3×3×3 k-mesh, spin-polarised): 33 to 34 s each on 4 vCPUs (Intel Xeon).", "PBEsol+U single point (40 atoms, 5×5×5 k-mesh, spin-polarised): 26 s on 16 vCPUs (Intel Xeon).", "PBEsol+U search for the lowest filling of the orbitals (40 atoms, 2×2×2 k-mesh, spin-polarised, light settings): 48 s on 4 vCPUs (Intel Xeon).", "PBEsol+U relaxation (40 atoms, 3×3×3 k-mesh, spin-polarised, 4 steps): 18 s on 16 vCPUs (Intel Xeon).", "PBEsol+U single point with band energies, 2 runs (40 atoms, 5×5×5 k-mesh, spin-polarised): 26 s (bands at 4 k-points) and 31 s (bands at 16 k-points) on 16 vCPUs (Intel Xeon).", "PBEsol+U DFPT permittivity and Born charges with their ground state (40 atoms, 54 k-points, further k-points of its own for the field's response, spin-polarised): 2.1 min on 16 vCPUs (Intel Xeon).", "phonopy, phonon spectrum and thermal properties from given force constants (40 atoms): 5 s on 4 vCPUs (AMD EPYC).", "phonopy, phonon density of states from given force constants (40 atoms): 3 s on 4 vCPUs (AMD EPYC).", "phonopy, phonon dispersion from given force constants (40 atoms): 2 s on 4 vCPUs (AMD EPYC).", "Together these used 73 vCPU-hours."]}}